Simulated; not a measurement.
{"formula": "Ca3Zn2Bi4", "space_group": "C2/m", "property": "Bader charges", "method": {"name": "r²SCAN+rVV10, with Bader's analysis of the density", "program": "our DFT code", "known_error": "In our tests on over 100 crystals, our DFT code's and VASP's mean charges of an element differed by 0.01 e in the median, and by about 0.3 e at most, in perchlorates, where our DFT code's match a calculation with all the electrons."}, "notes": ["Sites are numbered by element in the order of the structure's list, and are given only where an element's atoms differ by 0.05 e or more.", "A Bader charge is not an oxidation state: in a salt it's usually smaller, and in an alloy it also counts how the atoms share the space.", "Our own script averages the atoms' charges, and gives any maximum of the density on a bond between two like atoms of a non-metal or metalloid to those atoms.", "Electrons between the atoms, as in an electride, count as an atom's unless the density has a maximum there.", "The values leave out spin–orbit coupling."], "values": {"mean_charges_e": {"Ca": 1.38, "Zn": 0.05, "Bi": -1.06}, "charges_of_unlike_sites_e": {"Ca1": 1.34, "Ca2": 1.4, "Bi1": -1.03, "Bi2": -1.09}, "mean_basin_volumes_Å3": {"Ca": 15.1, "Zn": 19.6, "Bi": 41.7}}, "structure": {"cell": {"a": 16.52, "b": 4.589, "c": 7.226, "beta": 113.34}, "sites": [["Ca", "2a", 0, 0, 0], ["Ca", "4i", 0.1348, 0, 0.6185], ["Zn", "4i", 0.3327, 0, 0.0216], ["Bi", "4i", 0.2114, 0, 0.2251], ["Bi", "4i", 0.4904, 0, 0.7001]], "relaxed_in": "r²SCAN+rVV10", "starting_structure": "a calculated one from the Alexandria database"}, "ground_state": {"method": "r²SCAN+rVV10", "program": "our DFT code", "energy_above_hull_meV_per_atom": 33, "magnetic_order": "none"}, "run_times": {"this_property": ["Our DFT code, r²SCAN+rVV10 single point with Bader charges (9 atoms, 384 k-points): 19 s on 16 vCPUs (AMD EPYC)."]}}